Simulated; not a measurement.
{"formula": "Ag2SO4", "space_group": "Fddd", "property": "relaxed structure and ground state", "method": {"name": "vdW-DF2", "program": "VASP 6.6.1", "in_general": "The crystal is relaxed with density functional theory in VASP, a plane-wave PAW code, using vdW-DF2, a nonlocal van der Waals functional, with spin. DFT starts from a learned potential's guess (PET-MAD or PET-OMat) where that lies near the starting structure, and from the starting structure too where the guess goes far. A few collinear magnetic orders are tried wherever a moment survives, and the relaxation keeps the starting symmetry unless such an order lowers it. All this is at 0 K, for perfectly ordered crystals, without zero-point energy, spin–orbit coupling or a Hubbard U. VASP gives the energies, forces and stresses, and our own optimiser moves the atoms and the cell, with the stress corrected for the finite cutoff."}, "values": {"volume_Å3_per_atom": 15.12, "density_g_per_cm3": 4.89, "formation_energy_eV_per_atom": -0.93, "band_gap_eV": 1.1, "least_direct_gap_eV": 1.26, "magnetic_order": "none"}, "structure": {"origin_choice": 2, "cell": {"a": 5.844, "b": 11.304, "c": 12.818}, "sites": [["Ag", "16f", 0.125, 0.4313, 0.125], ["S", "8a", 0.125, 0.125, 0.125], ["O", "32h", 0.0228, 0.2962, 0.4432]], "relaxed_in": "vdW-DF2", "starting_structure": "a measured one from the Crystallography Open Database", "before_relaxation": {"space_group": "Fddd", "origin_choice": 2, "cell": {"a": 5.796, "b": 10.224, "c": 12.667}, "sites": [["Ag", "16f", 0.125, 0.4437, 0.125], ["S", "8a", 0.125, 0.125, 0.125], ["O", "32h", 0.0192, 0.2888, 0.4429]]}}, "measured": ["Measured at an unlisted temperature: a = 5.796 Å, b = 10.224 Å and c = 12.667 Å (Brese et al., Journal of Solid State Chemistry, 1990; COD 1509700). The relaxed volume is 12.8% larger. In the measured cell, the relaxed fractional coordinates put every atom within 0.13 Å of its measured place."], "notes_on_the_results": {"notes": ["Relaxed Ag₂SO₄: space group Fddd, 14 atoms in the primitive cell, 15.12 Å³ per atom, 4.89 g/cm³", "Neighbours: Ag has 6 O (2 at 2.42, 2 at 2.59 and 2 at 2.85 Å) and 2 Ag at 3.19 Å. S has 4 O at 1.52 Å. O has 1 S at 1.52 Å and 3 Ag (1 at 2.42, 1 at 2.59 and 1 at 2.85 Å).", "Formation energy: −0.930 eV per atom, from fcc Ag (space group Fm-3m), orthorhombic S₈ (space group Fddd) and O₂ molecules.", "Magnetism: no moments. No lower state came from starting with parallel or opposed spins.", "Band gap (vdW-DF2): 1.10 eV, indirect, from a point near k = (0, 0, 0.8) to Γ. The least direct gap is 1.26 eV, at Γ. Here k is in the reciprocal axes of the conventional cell."]}, "run_times": {"this_calculation": ["VASP, vdW-DF2 single point, 3 runs (14 atoms, 3×3×3 k-mesh, light settings): from 38 s to 64 s (both of those: spin-polarised) on 16 vCPUs, summing to 2.4 min.", "The learned potential PET-OMat, finite-difference Hessian to precondition DFT's relaxation, 3 runs (14 atoms): 8 to 12 s each on 4 vCPUs, summing to 30 s.", "VASP, vdW-DF2 relaxation, 3 runs (14 atoms): from 2.9 min (32 k-points, 3 steps) to 6.4 min (3×3×3 k-mesh, 8 steps) on 16 vCPUs, summing to 15 min.", "VASP, vdW-DF2 single point with band energies (14 atoms, 45 k-points, bands at 80 k-points): 2.2 min on 16 vCPUs (Intel Xeon).", "Together these used 5.1 vCPU-hours."]}}